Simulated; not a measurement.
{"formula": "MgRh2RuO6", "space_group": "R3", "property": "electric field gradients and quadrupole couplings", "method": {"name": "r²SCAN", "program": "dft", "known_error": "In our tests on 74 crystals, none a known magnet or with a U, 83 quadrupole couplings lay typically 10% from the measured ones, but small ones can be far off, and in four salts with nearly degenerate d orbitals Fe's Mössbauer splittings were mostly 1.6 to 3 times too large."}, "notes": ["The gradients are for atoms at rest. Vzz is the tensor's principal value of largest size. A coupling is the size of eQVzz/h, for the isotope's tabulated quadrupole moment Q (Stone, IAEA, INDC(NDS)-0833, 2021). A site's number counts its element's sites in the structure's order.", "The remaining notes are on the crystal's structure and ground state.", "r²SCAN can choose the wrong magnetic order, or give one to a crystal that really has none."], "caution": "Some of these results are doubtful; see the notes after them.", "structure": {"cell": {"a": 5.099, "c": 13.978}, "sites": [["Mg", "3a", 0, 0, 0], ["Rh", "3a", 0, 0, 0.1978], ["Rh", "3a", 0, 0, 0.7021], ["Ru", "3a", 0, 0, 0.5087], ["O", "9b", 0.0007, 0.698, 0.6024], ["O", "9b", 0.0069, 0.3148, 0.1047]], "relaxed_in": "r²SCAN", "starting_structure": "a calculated one from the Alexandria database"}, "values": {"sites": {"Mg": {"Vzz_1e21_V_per_m2": 0.61, "asymmetry": 0.19, "Vzz_axis": "at 73° to its shortest bond (to O)", "isotope": "25Mg", "quadrupole_coupling_size_MHz": 2.92, "highest_NQR_line_MHz": 0.87}, "Rh1": {"Vzz_1e21_V_per_m2": -1.91, "asymmetry": 0.41}, "Rh2": {"Vzz_1e21_V_per_m2": -1.81, "asymmetry": 0.47}, "Ru": {"Vzz_1e21_V_per_m2": 17.8, "asymmetry": 0.17, "isotope": "101Ru", "quadrupole_coupling_size_MHz": 198, "highest_NQR_line_MHz": 59.0}, "O1": {"Vzz_1e21_V_per_m2": 7.26, "asymmetry": 0.83, "isotope": "17O", "quadrupole_coupling_size_MHz": 4.5, "highest_NQR_line_MHz": 1.22}, "O2": {"Vzz_1e21_V_per_m2": -9.09, "asymmetry": 0.67, "isotope": "17O", "quadrupole_coupling_size_MHz": 5.63, "highest_NQR_line_MHz": 1.57}}}, "ground_state": {"method": "r²SCAN", "program": "dft", "energy_above_hull_meV_per_atom": 40, "magnetic_order": "ferromagnetic"}, "notes_on_the_results": {"notes": ["The gradients are those of the magnetic state, whose order, uneven filling of the orbitals or slight distortion can give a site a gradient or an asymmetry that the structure's symmetry forbids. Where it makes a site's atoms differ, the largest is given. Vzz runs from +6.54 to +7.26 at O1 and from −9.09 to −8.30 at O2. An NQR line leaves out the hyperfine field of that order, which would split it.", "Where the asymmetry is near 1, Vzz's sign and axis say little.", "The remaining notes are on the crystal's structure and ground state.", "A distortion to a lower symmetry strains the crystal by up to 1.1% and shifts atoms by up to 0.04 Å, which is averaged out in the structure that is given.", "Without a U, the gap in r²SCAN of a compound with moments on an open d shell can be several times too narrow.", "The ground state leaves out spin–orbit coupling, which is strong on Ru, and can change or remove the moments, and with them the order and any gap."]}, "run_times": {"this_property": ["r²SCAN single point with electric field gradients (10 atoms, 392 k-points, spin-polarised): 53 s on 16 vCPUs (AMD EPYC)."]}}